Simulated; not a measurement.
{"property": "adsorption energy", "adsorbate": "NH", "adsorbate_name": "imidogen", "adsorbate_formula": "HN", "surface": "bare Ru(0001)", "series": ["Adsorption of NHx on bare Ru(0001), changing the number of H", "Adsorption of NH on the close-packed faces of bare metals, changing the metal", "Adsorption of NH on the metals, nitrides and oxides that meet in selective deposition, changing the surface", "Adsorption of NH on Ru(0001), changing how the surface is ended"], "definition": "The energy of the slab with one adsorbate, less those of the relaxed clean slab and the free adsorbate, so that a negative one means binding. It has no zero-point, thermal or spin–orbit term.", "method": "Plane-wave PAW DFT, with a dipole correction and Gaussian smearing of 0.2 eV, extrapolated to none. r²SCAN+rVV10 relaxed the slabs at a cutoff of 570 eV with a shifted 2×2 mesh, and their energies are single points with a shifted 3×3 mesh. rev-vdW-DF2, vdW-DF2 and RPBE each relaxed the lowest structure and its references again, with no search of its own (so a looser form may be lower in it) and with the slab scaled to its own lattice, at 510 eV (570 for vdW-DF2). The free adsorbate is in a box, at Γ with 0.01 eV of smearing. The DFT code's cutoffs are the middle of a smooth edge, and its single points have its search for lower electronic states. The slab's runs have no spin, and that with the adsorbate was tested for a magnetic state.", "slab": "The slab was cut from the bulk crystal, with 4 atomic layers. The lowest 2 are held at the bulk's places. Its cell has 64 Ru, and one adsorbate on one side, which is 0.99 per nm².", "search": "The learned potential PET-MAD with D3 and another learned potential proposed poses from 208 starts and 24 further moves. DFT took a few steps in 4 trials, and went on to relax 2. The search was for the whole molecule, and didn't look for its reactions, whose products may lie much lower. Starts were put in contact, so a barrier may lie between the gas and a structure here.", "known_errors": "Against 21 measured energies of atoms, CH₃, CO and NO on late transition metals, most at a higher coverage than ours, r²SCAN+rVV10 failed our check. It missed them by 0.55 eV on average (23% of their mean), always binding too strongly, and changes between like cases by 0.14 eV (38%). The other methods' errors in the energies were 20% in rev-vdW-DF2, 8% in vdW-DF2 and 8% in RPBE. For CO and NO alone r²SCAN+rVV10's error was 51%, and it put CO on another site on 4 of 5 metals where it is measured on top. Against the RPA on its own structures, on Cu, Ru, Mo and TiN, r²SCAN+rVV10 bound molecules more strongly by 0.42 eV on average (44%, in 38 cases), and atoms and radicals by 0.45 eV (12%, in 17). rev-vdW-DF2 did so by 21% and 13%. In 70 random cases, two searches that were at least as thorough as this one differed by over 0.05 eV in five (by up to 1.2 eV, or about 50%), and in a sixth only one of them found a minimum with the molecule whole. So a lower structure is missed in a few per cent or more. In 25 cases, 1.3 to 2 times the area moved the energy by 0.02 eV on average (1%), and 0.19 at most. On ten metallic faces two more held layers moved CO's and O's energies by 0.06 eV on average (2%), and by 0.13 at most.", "adsorption_energy_eV": {"r²SCAN+rVV10": -5.28, "rev-vdW-DF2": -5.39, "vdW-DF2": -4.68, "RPBE": -4.71}, "agreement": "The 4 functionals agree on the sign. They span 0.71 eV, or 13% of r²SCAN+rVV10's value.", "in_r²SCAN+rVV10": {"geometry": {"about": "A bond here is a distance within 0.4 Å of the sum of two covalent radii, or 0.3 Å with H.", "binding": "Its N is bonded to 3 Ru of the surface, in a hollow with an atom of the next layer beneath it.", "bonds_to_the_surface": {"adsorbate N to surface Ru": {"ang": [2.0, 2.0, 2.0], "bond_index_ICOBI": [0.57, 0.57, 0.57]}}, "height_of_its_lowest_N_over_the_outermost_Ru_ang": 1.19, "its_most_changed_bonds_free_and_adsorbed_ang": {"N–H": [[1.04, 1.019]]}, "largest_move_in_the_slab_but_for_H_ang": {"Ru": 0.13}, "shortest_distance_to_its_periodic_images_ang": 10.79}, "parts_of_the_energy_eV": {"straining_the_slab": 0.28, "straining_the_adsorbate": 0.01, "joining_the_two_in_those_shapes": -5.57}, "rVV10's_term_within_the_whole_eV": -0.16, "bader_charges_e": {"net_on_the_adsorbate's_atoms": -0.69, "at_its_closest_bonds_before_and_after": {"adsorbate N": [-0.32, -1.11], "surface Ru": [-0.06, 0.19]}}, "dipole_of_the_free_adsorbate_debye": 1.52, "work_function_clean_and_covered_eV": [5.15, 4.85], "d_band_centre_of_the_clean_site_from_the_fermi_level_eV": {"Ru": -1.59}, "moments_muB": {"free_adsorbate": 2.0, "clean_slab": 0.0, "slab_with_the_adsorbate": 0.0, "of_which_on_the_adsorbate_by_hirshfeld": 0.0}, "vibrations": {"about": "Harmonic and unscaled. The slab is fixed. Modes against the surface are rough, and those under 100 cm⁻¹ aren't listed.", "free_per_cm": [3262], "adsorbed_per_cm": [3456, 725, 722, 530, 439, 436], "change_of_zero_point_energy_on_adsorption_eV": 0.19}, "other_relaxed_structures": [{"binding": "Its N is bonded to 3 Ru of the surface, in a hollow with no atom of the next layer beneath it.", "closest_bonds": ["adsorbate N to surface Ru, 2.02 Å", "adsorbate N to surface Ru, 2.02 Å"], "energy_from_the_same_zero_eV": -4.89}], "structure": {"about": "In Å, from the slab's nearest atom, with z along the outward normal.", "cell_ang": [[10.788, 0.0, 0.0], [-5.394, 9.343, 0.0], [0.0, 0.0, 23.0]], "adsorbate": ["N 0.00 -1.66 1.12", "H 0.00 -1.66 2.14"], "nearest_atoms_of_the_slab": ["Ru 0.00 0.00 0.00", "Ru -1.44 -2.49 0.00", "Ru 1.43 -2.49 0.00", "Ru 0.00 -1.66 -2.17", "Ru -2.74 -0.08 -0.09", "Ru 2.75 -0.08 -0.08", "Ru 0.00 -4.83 -0.08", "Ru -1.33 0.67 -2.12", "Ru -2.68 -1.67 -2.12", "Ru 2.69 -1.67 -2.12"]}}, "as_the_other_functionals_relaxed_it": {"rev-vdW-DF2": {"lattice_longer_by_percent": 0.5, "bond_from_its_N_to_Ru_ang": 2.01}, "vdW-DF2": {"lattice_longer_by_percent": 3.6, "bond_from_its_N_to_Ru_ang": 2.06}, "RPBE": {"lattice_longer_by_percent": 1.4, "bond_from_its_N_to_Ru_ang": 2.02}}, "orbital_levels_from_the_vacuum_eV": {"about": "An empty level within 1.2 eV of the vacuum is left out.", "r²SCAN+rVV10": {"free_adsorbate": {"highest_filled": -8.48, "lowest_empty": -3.37}}}, "runs_below": "They are those on the slab with its adsorbate, and any that ran out of memory. The references' had like inputs, and are left out with their warnings. The first steps were stopped after six on purpose, which the DFT code can call a failure.", "run_times": ["relaxations with a learned potential, and not DFT (66 atoms): 12 s on one shared H100.", "search for poses with the learned potential PET-MAD-S 1.6.0 and D3 (66 atoms): 254 s on 16 vCPUs (Intel Xeon).", "r²SCAN+rVV10 first steps from several poses in the DFT code (66 atoms): 371 s on 8 vCPUs (AMD EPYC).", "r²SCAN+rVV10 forces at displaced structures, for vibrations, in the DFT code (66 atoms): 494 s on 8 vCPUs (AMD EPYC).", "r²SCAN+rVV10 single point (66 atoms): 1,100 s on 16 vCPUs (AMD EPYC).", "r²SCAN+rVV10 single point (66 atoms): 247 s on 8 vCPUs (AMD EPYC).", "rev-vdW-DF2 relaxation (66 atoms): 50 s on 8 vCPUs (AMD EPYC).", "rev-vdW-DF2 single point (66 atoms): 79 s on 8 vCPUs (AMD EPYC).", "vdW-DF2 relaxation (66 atoms): 108 s on 8 vCPUs (AMD EPYC).", "vdW-DF2 single point (66 atoms): 72 s on 8 vCPUs (AMD EPYC).", "RPBE relaxation (66 atoms): 65 s on 8 vCPUs (Intel Xeon).", "RPBE single point (66 atoms): 61 s on 8 vCPUs (AMD EPYC)."]}